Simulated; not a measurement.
{"formula": "NbMoMn4", "space_group": "F-43m", "property": "plasma frequency and Fermi velocity", "method": {"name": "r²SCAN", "program": "The DFT code and BoltzTraP2 26.3.1", "known_error": "In our tests on 28 metals, its plasma frequencies missed the measured ones by 13% in the median and were mostly too high, most of all in the magnets Fe and FeSn, at 1.7 and 2.6 times the measured."}, "notes": ["BoltzTraP2 interpolated the bands from 1281 irreducible k-points. The sums over the Fermi surface are at 300 K, without spin–orbit coupling, averaged over magnetic domains. The plasma frequency is Drude's, unscreened. All electrons are taken to have one mean free path λ, which isn't calculated. Correlations that make electrons heavier are left out.", "These are the figures of the magnetic order that is given, and can change much with that order.", "The remaining notes are on the crystal's structure and ground state.", "r²SCAN can give a metal moments that are too large, or that the real one lacks, and can choose the wrong order."], "caution": "The crystal's structure or ground state is in some doubt; see the notes after the results.", "structure": {"cell": {"a": 6.993}, "sites": [["Nb", "4a", 0, 0, 0], ["Mo", "4c", 0.25, 0.25, 0.25], ["Mn", "16e", 0.6249, 0.6249, 0.6249]], "relaxed_in": "r²SCAN", "starting_structure": "a calculated one from the Alexandria database"}, "values": {"plasma_frequency_eV": 1.69, "rms_fermi_velocity_1e5_m_per_s": 1.12, "resistivity_times_mean_free_path_1e-16_ohm_m2": 21.1}, "ground_state": {"method": "r²SCAN", "program": "dft", "energy_above_hull_meV_per_atom": 101, "magnetic_order": "antiferromagnetic"}, "notes_on_the_results": {"notes": ["On their own k-mesh, these sums have 1.24 states per eV and atom at the Fermi level.", "The remaining notes are on the crystal's structure and ground state.", "In its magnetic order, a distortion strains the crystal by up to 0.4% and shifts atoms by up to 0.06 Å, which is averaged out in the structure that is given."]}, "run_times": {"this_property": ["r²SCAN single point with band energies, 9 runs (12 atoms, 500 k-points, spin-polarised): from 38 s (bands at 93 k-points) to 89 s (bands at 490 k-points) on 16 vCPUs (AMD EPYC), summing to 9.8 min.", "BoltzTraP2, band interpolation and Boltzmann transport, 4 runs (12 atoms, 18 bands): from 5 s (93 irreducible k-points) to 12 s (1,281 irreducible k-points) on 4 vCPUs (AMD EPYC), summing to 28 s.", "Together these used 2.6 vCPU-hours."]}}